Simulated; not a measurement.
{"formula": "Ni0.125Mg0.875WO4", "space_group": "P2/c", "property": "random alloy", "of": {"alloy": "Ni1-xMgxWO4", "x": 0.875}, "method": {"name": "r²SCAN+U (U = 2.4 eV on Ni and 3 eV on W) on a special quasirandom cell of 96 atoms, at 0 K and without the entropy of mixing; the gap is HSE06's without spin–orbit coupling, from that cell's highest filled level to its lowest empty one", "program": "The DFT code, and icet 4.0 for the arrangement", "known_error": "In our tests on 44 magnetic insulators of 3d metals, HSE06 missed the measured gap, mostly an edge of absorption, by 0.7 eV on average, and was usually too wide."}, "notes": ["The gap is that of one small arrangement, whose outermost levels may lie on a few atoms, so it can differ in a larger cell.", "In our tests two codes' mixing energies differed by up to 1.3 meV per atom, which here would be 0.07 eV in the interaction parameter.", "r²SCAN+U can choose the wrong magnetic order for an end member, or give one to a crystal that really has none.", "The cell holds only 2 Ni atoms, so it is a rough stand-in for a random alloy.", "The distances are means over each shared site's 6 nearest atoms.", "The formation energy is relative to hcp Mg, Ni's fitted energy, W's fitted energy and O₂'s fitted energy."], "structure": {"cell": {"a": 4.677, "b": 5.678, "c": 4.928, "beta": 90.49}, "sites": [[{"Ni": 0.125, "Mg": 0.875}, "2e", 0, 0.1686, 0.25], ["W", "2f", 0.5, 0.682, 0.25], ["O", "4g", 0.2425, 0.1229, 0.5991], ["O", "4g", 0.284, 0.3923, 0.0645]], "relaxed_in": "r²SCAN+U", "starting_structure": "one between the relaxed NiWO4 and MgWO4, both begun in the structure of NiWO4, which is a measured one from the Crystallography Open Database"}, "values": {"band_gap_eV": 4.62, "mixing_energy_meV_per_atom": 0.2, "interaction_parameter_eV_per_shared_site": 0.013, "formation_energy_eV_per_atom": -2.52, "net_spin_moment_μB_per_atom": 0.0, "mean_sizes_of_spin_moments_in_atomic_spheres_μB": {"Ni": 1.71}, "density_g_per_cm3": 7.02, "volume_Å3_per_atom": 10.9, "volume_above_vegards_law_percent": 0.0, "mean_nearest_neighbour_distances_Å": {"Ni–O": 2.08, "Mg–O": 2.09}}, "ground_state": {"method": "r²SCAN+U", "program": "dft", "energy_above_hull_meV_per_atom": 0}, "notes_on_the_results": {"notes": ["The cell's spins were started in the antiferromagnetic order that was found for NiWO4. No other start was tried, so a lower state may exist, and a real alloy's spins may be disordered. The mixing energy is taken from each end member's own lowest state, which for MgWO4 has no moments.", "The structure is the supercell's average, in NiWO4's symmetry, and the atoms lie up to 0.05 Å from its sites. A learned potential took the relaxation's first steps, and DFT finished it."]}, "run_times": {"this_property": ["r²SCAN+U single point, 15 runs: from 8 s (12 atoms, 72 k-points, light settings) to 84 s (24 atoms, 150 k-points, spin-polarised) on 4 vCPUs, summing to 5.2 min.", "r²SCAN+U single point, 6 runs (24 atoms, spin-polarised, light settings): from 7 s (36 k-points) to 10 s (45 k-points) on 16 vCPUs (AMD EPYC), summing to 53 s.", "r²SCAN+U relaxation (12 atoms, 72 k-points, spin-polarised, 7 steps): 41 s on 4 vCPUs (Intel Xeon Platinum 8488C).", "r²SCAN+U single point with band energies, 3 runs (24 atoms, spin-polarised): from 61 s (150 k-points, bands at 26 k-points) to 69 s (24 k-points, bands at 15 k-points) on 4 vCPUs, summing to 3.3 min.", "r²SCAN+U+SOC single point with band energies (24 atoms, 24 k-points, bands at 15 k-points): 99 s on 16 vCPUs (AMD EPYC).", "The learned potential PET-MAD, first guess at the structure, which DFT may not use (12 atoms): 8 s on 4 vCPUs (AMD EPYC).", "r²SCAN+U single point, 2 runs (12 atoms): 19 s (300 k-points) and 22 s (72 k-points, spin-polarised) on 4 vCPUs (Intel Xeon).", "r²SCAN+U single point (96 atoms, 4×4×4 k-mesh, spin-polarised): 11 min on 16 vCPUs (Intel Xeon).", "r²SCAN+U relaxation (12 atoms, 72 k-points, 6 steps): 19 s on 4 vCPUs (Intel Xeon).", "r²SCAN+U relaxation (96 atoms, 12 k-points, spin-polarised, 6 steps): 5.0 min on 16 vCPUs (Intel Xeon).", "r²SCAN+U single point with band energies, 3 runs: from 8 s (12 atoms, 300 k-points, bands at 163 k-points) to 15 min (96 atoms, 4×4×4 k-mesh, bands at 36 k-points, spin-polarised) on 16 vCPUs (Intel Xeon), summing to 28 min.", "r²SCAN+U single point with band energies, 2 runs (12 atoms, 300 k-points): 22 s (bands at 30 k-points) and 23 s (bands at 20 k-points) on 4 vCPUs (Intel Xeon).", "The learned potential PET-OMat, relaxations of the shaken end members, with the choice of their supercell (96 atoms): 32 s on 4 vCPUs (AMD EPYC).", "icet and the learned potential PET-OMat, search for a special quasirandom structure, and its relaxation to start DFT from (96 atoms): 30 s on 4 vCPUs (AMD EPYC).", "HSE06 single point (96 atoms, 8 k-points, spin-polarised): 6.0 min on 32 vCPUs (Intel Xeon).", "Together these used 16 vCPU-hours.", "Of these, the runs added for a random alloy's supercell (methods run: r²SCAN+U, a learned potential, HSE06) used 16 vCPU-hours.", "A calculation may also rest on runs that weren't added for it.", "Its runs, timed or not, include those on its pure end members."]}}